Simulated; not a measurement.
{"formula": "Ba3PdSn2O9", "space_group": "P-3m1", "property": "large polarons", "method": {"name": "r²SCAN, by Fröhlich's model and Feynman's solution of it, from the band masses, the Born charges and the vibrations at Γ", "program": "dft", "known_error": "In our tests on six simple semiconductors and halides, the electrons' coupling lay within 20% of the value that follows from measurements in five (listed by Devreese, arXiv:cond-mat/0004497) and was half of it in CuCl (whose measured phonon we took from memory), and holes, edges of d or f bands and compounds of Pb, Bi or Po weren't tested."}, "notes": ["Spin–orbit coupling is left out. Where an edge is made of the levels of Sn, other than s levels, it can change that carrier's mass severalfold, and the other values change with the mass.", "Masses are in electron masses, at the polar phonons' energy from each band edge, and α is the Fröhlich coupling. The model leaves out short-range forces, which can trap a carrier whatever its α.", "Here k is in the reciprocal vectors of the cell that is given.", "The remaining notes are on the crystal's structure and ground state.", "The gap of an oxide of Zn, Cd, In or tetravalent Sn in r²SCAN is often half the real one."], "caution": "Some of these results are doubtful; see the notes after them.", "structure": {"cell": {"a": 5.794, "c": 7.095}, "sites": [["Ba", "1a", 0, 0, 0], ["Ba", "2d", "1/3", "2/3", 0.3405], ["Pd", "1b", 0, 0, 0.5], ["Sn", "2d", "1/3", "2/3", 0.8332], ["O", "3e", 0.5, 0, 0], ["O", "6i", 0.1651, 0.8349, 0.6661]], "relaxed_in": "r²SCAN", "starting_structure": "a calculated one from the Alexandria database"}, "values": {"electron_frohlich_coupling": 1.09, "electron_polaron_binding_meV": 60, "electron_polaron_mass_m_e": 0.58, "hole_frohlich_coupling": null, "hole_polaron_binding_meV": null, "hole_polaron_mass_m_e": null, "mean_longitudinal_polar_phonon_meV": 55}, "ground_state": {"method": "r²SCAN", "program": "dft", "energy_above_hull_meV_per_atom": 57, "magnetic_order": "none"}, "notes_on_the_results": {"notes": ["ε∞ is 6.94 and ε₀ is 20.5, and 1/ε∞ − 1/ε₀, as a mean over directions, is 0.0954. The longitudinal polar modes that screen most lie between 37 and 85 meV.", "Electrons, at L: the conductivity mass is 0.47, and α uses ⟨√m⟩² = 0.50. Summed over the polar modes, α is 1.09, and with a mean phonon of 55 meV the length √(ħ/2mω) is 11.9 Å. The polaron is bound by 60.1 meV, and its mass is 0.58.", "Holes, at L: the conductivity mass is 5.9, and α uses ⟨√m⟩² = 6.5. Summed over the polar modes, α is 3.94, and with a mean phonon of 55 meV the length √(ħ/2mω) is 3.3 Å. The polaron is bound by 228 meV, and its mass is 16. By direction and band, the masses run from about 2.2 to 27 or more, so one mass stands for them only roughly. So heavy a carrier, with so short a length, may really be a small polaron, which this model doesn't describe. The conductivity mass and the polaron's mass are unsure, since they depend on how the band is interpolated and averaged between the calculated directions. The band is no ellipsoid, and by a rough estimate its warping could change the polaron's mass by over a fifth. None of these numbers for the holes counts as a value, since in some directions their band turns back short of the energy at which its mass is fitted, so that the fitted masses jump from one direction to the next, and since in r²SCAN another valley at a point near k = (0.21, 0.21, 0.5), or a flat stretch of the band, lies within 0.05 eV of their edge, and the model leaves that out.", "Each band within 0.12 eV of an edge is calculated out to 0.4 Å⁻¹ from it, and interpolated smoothly between the calculated directions. The conductivity mass is from the carriers' mean squared speed in those bands, by Boltzmann's weights. Their kT is set to two fifths of the phonons' energy, so that a parabolic band's current would be carried at that energy.", "For the coupling and the range of masses, a band is taken as a parabola in each direction, which understates α and the polaron's mass where it flattens further out. Where it doesn't reach the phonons' energy, the parabola is fitted where it comes nearest to that, and is rough. In the coupling, a split-off band counts by its Boltzmann factor at 300 K, or is left out if it's over 0.04 eV away and flat in some direction. A polaron's mass is the conductivity mass times the factor that Feynman's whole solution gives for the ellipsoid that best fits its band.", "With so narrow a calculated gap, ε∞ and a light band's mass can be far off, and the polarons' values with them."]}, "run_times": {"this_property": ["r²SCAN DFPT Γ-point phonons, permittivity and Born charges with their ground state (15 atoms, 243 k-points, further k-points of its own for the field's response): 58 s on 16 vCPUs (AMD EPYC).", "r²SCAN single point with band energies (15 atoms, 135 k-points, bands at 98 k-points): 5 s on 16 vCPUs (AMD EPYC).", "r²SCAN single point with band energies, 3 runs (15 atoms, 135 k-points, bands at 11 k-points): 8 s each on 4 vCPUs (AMD EPYC), summing to 24 s.", "Together these used 18 vCPU-minutes."]}}